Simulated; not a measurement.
{"formula": "ZrAuAl", "space_group": "P6_3mc", "property": "optical response and colour of a metal", "method": {"name": "r²SCAN", "program": "dft", "known_error": "In our tests on 21 metals, its reflectance near 633 nm missed the measured one by 4 percentage points in the median, but by 19 to 28 in copper, TiN and AuAl₂, and in an earlier test by 38 in VN."}, "notes": ["The spectrum is that of independent particles, without local fields or spin–orbit coupling. The free electrons' damping isn't calculated, but taken as 0.1 eV. The transitions between bands are smeared by 0.1 eV, and their lifetimes, which would smooth peaks and dips, are left out.", "A reflectance is a flat surface's at normal incidence, and the colour is that of its mirror reflection in daylight. They and ε are means over polarisations. The film is free-standing and has that mean ε, and the sunlight is AM1.5G. The sphere is far smaller than the wavelength, and a value for a range is a mean over photon energy.", "r²SCAN puts the filled d bands of Au too high, so any transitions from them begin too low, in a true metal by some tenths of an eV.", "The lowest plasmon is taken as the first energy at which ε₁ rises through zero with an ε₂ under 2, or under 5 if that zero is sharp. The strongest peak of energy loss can lie far higher. Over 8 eV ε₁ often grazes zero, so the plasmon can be many eV wide, and another zero could have counted. Its energy hasn't been tested against measurement."], "values": {"unscreened_plasma_energy_of_free_electrons_eV": 1.99, "least_unscreened_plasma_energy_over_polarisations_eV": 1.61, "polarisation_of_plasmon_and_onset": "across c", "lowest_plasmon_eV": 14.48, "interband_onset_eV": 0.46, "reflectance_percent": {"450 nm": 55, "550 nm": 53, "633 nm": 52, "650 nm": 53}, "permittivity_at_633_nm": {"ε1": 8.9, "ε2": 24}, "interband_ε2": {"0.5 eV": 1.8, "0.75 eV": 26, "1 eV": 30, "1.25 eV": 17, "1.5 eV": 25, "2 eV": 24, "3 eV": 13, "5 eV": 11}, "colour_CIELAB": {"L*": 78, "a*": 0, "b*": -1, "C*": 1}, "sunlight_absorbed_by_an_opaque_piece_percent": 48, "daylight_through_a_10_nm_film_percent": 19, "width_of_hyperbolic_range_eV": 0.0, "absorption_of_a_small_sphere_in_water_um2_per_um3": {"400 to 700 nm": 13, "700 to 1350 nm": 3.5}, "mean_interband_ε2_from_800_to_2500_nm": 22}, "structure": {"cell": {"a": 4.405, "c": 6.7}, "sites": [["Zr", "2a", 0, 0, 0], ["Au", "2b", "1/3", "2/3", 0.1871], ["Al", "2b", "1/3", "2/3", 0.7705]], "relaxed_in": "r²SCAN", "starting_structure": "a calculated one, made by putting other elements into a structure from the Materials Project or the Crystallography Open Database and relaxing it with the learned potential PET-OMat"}, "ground_state": {"method": "r²SCAN", "program": "dft", "energy_above_hull_meV_per_atom": 0, "magnetic_order": "none"}, "notes_on_the_results": {"notes": ["The free electrons' plasma energy is 1.99 eV (2.2 across c and 1.6 along c). The plasmon is given for light polarised across c, where the crystal conducts best. That polarisation's ε₁ first rises through zero at 0.34 eV, but with an ε₂ of 11 that is too damped to count as a plasmon. The lowest zero that is sharp, or has little loss, is the plasmon at 14.48 eV.", "Up to 8 eV, the mean ε₂ of the transitions between bands has local peaks of 33 at 0.9 eV, 29 at 1.6 eV, 14 at 4.6 eV and 8.3 at 7.0 eV. For light polarised across c, the ε₂ of the transitions between bands first reaches 1 at 0.46 eV. A clear window, in which it stays under 1 just above the plasmon, is looked for only where the plasmon lies under 5 eV.", "At 633 nm, depending on the polarisation, it reflects 51% across c and 56% along c, a contrast of 6 points by the unrounded values.", "Between 0.5 and 5 eV, a small sphere of it in water absorbs with its most prominent peak at 3.30 eV, where its cross-section for each volume is 32 μm² per μm³ and ε is 0.61 + 9.2i for the polarisation that absorbs most. By 5 eV that cross-section has risen further, to 43. The sphere's plasmon needs ε₁ near −3.5 and a small ε₂.", "From 6.39 eV to 6.90 eV, ε₁ is negative for one polarisation and positive for another, and that is the widest of several such stretches. But to count as hyperbolic it has to be larger in size than ε₂ in both, and no such range is 0.05 eV wide. Within that stretch it comes nearest at 6.60 eV, where ε is −1.5 + 7.0i across c and 0.95 + 6.3i along c."]}, "run_times": {"this_property": ["r²SCAN single point with independent-particle optics (6 atoms, 700 k-points, 44 empty bands, k·p interpolation between the k-points): 7.7 min on 4 vCPUs (AMD EPYC)."]}}